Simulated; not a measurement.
{"material": "amorphous SiO₂/largely crystalline HfO₂ with an oxide layer of 50% Ca and 50% Ce, at 10.9×10¹⁴ cations/cm²", "family": "thinner and thicker dipole layers between amorphous silica and largely crystalline hafnia", "design": {"dopant": "Ca", "codopant": "Ce", "share": 50, "cations": 12}, "added_cations_1e14_per_cm2": {"Ca": 5.44, "Ce": 5.44}, "method": "Learned potentials made this structure. NEP89 quenched the two films, and PET-MAD relaxed them, and then, with every mass set to 25 u, melted the middle of the stack at 5000 K, held it at 3200 K for 4.5 ps, cooled it to 1400 K in 9 ps and then to 100 K, and relaxed it. r²SCAN at 500 eV (PAW, Γ point, dipole correction) then relaxed it for up to 12 steps, towards 0.12 eV/Å. Atoms tagged 0 stayed where the potentials put them, and those tagged 2 moved as one body. The undoped stacks' and crystalline oxides' values were calculated beforehand in the DFT code, with the same PAW files. A threshold shift is the vacuum step of a blank, which is the same stack with a layer of HfO₂, less this stack's. The blank's layer has as many cations as this one. What HSE06 adds to the blank is taken from a blank with eight. No cell was tested for whether bonds still join the silica to the hafnia.", "check_against_measurements": "At this dose the method failed its check. With La, Al and Y, mean shifts from the blank were 0.37 V off, where predicting no shift gives 0.29, though the three came out in the measured order. From the stack with no layer, which wasn't the check's zero, they were 0.20 V off. The measured values were interpolated or scaled from other doses, and the other elements and quantities are unchecked at this one. No measured shift was compared for Ca. No measured shift was compared for Ce.", "limits": "There is no silicon channel, gate metal or fixed charge, and the layer was put at the interface by hand. The potentials have no explicit long-range electrostatics. PET-MAD's energies favour large dipoles more than r²SCAN's do, so it probably exaggerates differences between layers. The slab's free faces can set its gap. The melt's height is fixed by an assumed volume for each oxide, which the added thickness mostly repeats.", "note": "This is one small glass. Its step scatters from glass to glass by 0.6 to 1.2 V, depending on the layer, so only the mean of many is a prediction. A state's shares are as the DFT code divides it among the atoms, and another division would give other shares.", "zero_of_the_shifts": "The blank only adds HfO₂ to HfO₂, which should shift nothing, yet its vacuum step lies 0.41 ± 0.05 V from that of the stack with no layer, for an unknown cause. So the zero of these shifts is unsure by about that much, and those from the blank were mostly more negative than the measured ones.", "threshold_shift_of_all_cells_V": {"mean": -0.842, "standard_error": 0.06, "cells": 122, "mean_from_the_stack_with_no_layer": -0.416}, "r2SCAN": {"vacuum_step_hafnia_less_silica_eV": -0.538, "slab_gap_eV": 1.151, "highest_filled_state_shares": {"Si": 0.0, "O": 0.91, "Hf": 0.04, "Ca": 0.01, "Ce": 0.04}, "lowest_empty_state_shares": {"Si": 0.0, "O": 0.03, "Hf": 0.0, "Ca": 0.0, "Ce": 0.97}, "threshold_shift_V": -0.827, "largest_force_left_eV_per_angstrom": 0.115, "dopants": {"Ca": {"effective_coordination_number": 4.95, "oxygen_bond_angstrom": 2.358, "share_of_its_oxygens_on_Si": 0.46, "share_of_its_oxygens_on_Hf": 0.42}, "Ce": {"effective_coordination_number": 4.98, "oxygen_bond_angstrom": 2.216, "share_of_its_oxygens_on_Si": 0.67, "share_of_its_oxygens_on_Hf": 0.15}}, "Si_O_Si_bridges": 38, "oxygens_on_one_Si": 20, "O_O_bonds": 0}, "structure_from_the_learned_potentials": {"cell_angstrom": [10.5, 10.5, 30.0], "elements": "Si O O O O Si Si O O O Si O Si O O Si Si O Si Si O O O O O O O Si O O Si O O O O O O O Si O Si Si O O Si O Si O O O O Si O O O O Si O O O Si O O Si O O Si O O Si Si Si O O O O Hf O O Hf Hf O O O O O Hf O O O O O Hf O O O Hf O O O O O O Hf O O Hf Hf Hf O O O O O Hf O O Hf Hf Hf O O Hf O O Hf O O O O Hf Hf O O Hf O Hf O Hf Hf O Hf Hf O O O O O Ca Ce O O Ca Ce O O O Ca O O Ce O O O Ce Ce Ca O Ca Ca O O O Ce", "tags": "111110100100100011010101010011010011110010011010100100100001111001011011112111211211121112121122212211112122121221111112222221212122112222122222111111111111111111111111111111", "positions_angstrom": [[8.608, 2.934, 12.332], [4.839, 3.254, 16.196], [3.33, 10.303, 11.238], [1.811, 9.122, 13.317], [6.996, 3.331, 12.272], [1.683, 9.349, 5.751], [9.27, 6.745, 9.483], [3.358, 4.165, 8.347], [4.925, 0.256, 5.509], [10.25, 9.114, 11.64], [9.61, 0.079, 5.935], [5.833, 0.377, 7.975], [0.802, 5.546, 11.246], [0.012, 7.313, 8.627], [5.95, 8.423, 5.179], [5.747, 9.278, 8.245], [8.22, 1.596, 9.767], [1.253, 4.473, 12.341], [7.364, 8.308, 6.023], [5.908, 2.84, 11.124], [2.105, 6.207, 7.594], [1.368, 6.991, 11.753], [8.967, 1.576, 5.757], [7.655, 9.414, 12.152], [4.511, 8.769, 7.3], [5.645, 8.806, 9.768], [7.072, 8.589, 7.607], [4.584, 9.181, 5.706], [8.726, 0.065, 9.965], [1.829, 1.94, 11.883], [1.116, 0.447, 8.056], [5.664, 4.099, 10.166], [8.209, 4.13, 6.448], [3.106, 8.949, 5.028], [8.403, 7.922, 10.153], [3.35, 3.513, 13.674], [4.791, 2.039, 11.949], [6.671, 1.597, 10.32], [8.014, 2.541, 6.68], [8.266, 6.064, 8.348], [9.697, 7.391, 15.226], [0.682, 6.831, 7.223], [0.907, 7.991, 6.144], [8.952, 1.684, 13.292], [6.074, 4.354, 16.107], [1.533, 2.036, 8.041], [8.76, 9.3, 11.012], [8.243, 2.182, 8.251], [1.475, 5.065, 9.87], [2.145, 10.183, 7.063], [6.48, 2.259, 6.272], [2.418, 0.991, 10.677], [10.131, 0.107, 7.493], [10.202, 5.732, 6.567], [4.483, 8.642, 12.966], [7.892, 6.78, 5.854], [8.597, 5.654, 6.798], [3.987, 2.076, 7.081], [8.492, 9.428, 5.616], [9.74, 5.791, 10.724], [1.89, 3.126, 13.041], [3.783, 6.384, 9.665], [9.025, 2.608, 10.768], [5.31, 1.259, 6.713], [0.48, 10.253, 5.057], [3.393, 1.899, 9.706], [3.064, 2.584, 8.279], [1.316, 0.223, 9.671], [2.238, 5.696, 15.455], [2.675, 5.5, 8.914], [3.307, 9.195, 13.976], [0.697, 8.216, 12.605], [0.041, 0.213, 21.318], [0.082, 2.708, 20.797], [1.857, 9.303, 23.158], [6.684, 8.402, 17.915], [7.226, 9.384, 19.49], [5.381, 0.007, 19.316], [8.856, 9.303, 23.157], [3.414, 9.516, 19.464], [1.732, 6.778, 20.78], [3.608, 8.977, 24.971], [8.828, 0.208, 19.249], [0.162, 3.837, 17.164], [6.431, 0.496, 15.883], [1.853, 1.33, 22.957], [0.087, 4.093, 19.179], [0.074, 5.448, 21.316], [3.484, 5.429, 21.182], [5.356, 4.051, 23.157], [7.091, 2.71, 21.105], [8.857, 4.055, 23.16], [5.343, 6.764, 20.936], [3.722, 8.634, 17.756], [3.606, 1.284, 24.911], [0.105, 6.536, 24.921], [3.608, 10.416, 23.44], [1.26, 5.772, 19.126], [7.107, 6.535, 24.916], [1.858, 4.055, 23.155], [8.98, 1.509, 16.023], [7.129, 0.179, 21.29], [3.6, 0.192, 21.283], [5.371, 1.481, 20.822], [0.109, 3.725, 24.97], [9.016, 8.16, 19.286], [5.356, 7.83, 24.547], [0.106, 10.418, 23.441], [7.118, 4.191, 19.644], [7.105, 3.725, 24.972], [0.228, 7.638, 16.441], [0.106, 8.978, 24.97], [8.854, 1.331, 22.96], [3.691, 2.682, 21.033], [3.804, 4.172, 19.489], [6.989, 7.921, 20.851], [8.815, 5.461, 19.288], [8.822, 1.605, 20.802], [8.934, 6.76, 20.864], [8.856, 7.831, 24.547], [8.858, 6.582, 22.963], [3.608, 6.535, 24.919], [5.356, 2.579, 24.546], [5.354, 1.33, 22.96], [0.106, 1.285, 24.913], [1.901, 1.71, 20.796], [7.105, 8.976, 24.971], [3.747, 7.947, 20.705], [5.354, 6.578, 22.963], [8.964, 5.933, 15.401], [8.856, 2.58, 24.546], [1.856, 7.832, 24.551], [5.715, 5.744, 15.355], [7.193, 5.429, 21.35], [0.107, 5.17, 23.448], [5.357, 9.301, 23.155], [3.607, 5.168, 23.445], [7.107, 1.284, 24.917], [0.067, 9.444, 19.764], [7.107, 5.167, 23.445], [1.855, 6.582, 22.966], [1.857, 2.58, 24.543], [7.108, 10.418, 23.443], [3.606, 3.726, 24.971], [6.348, 0.635, 13.372], [3.434, 8.104, 15.167], [0.1, 8.012, 21.23], [9.199, 4.211, 13.102], [7.235, 1.886, 17.437], [2.291, 6.932, 17.058], [10.274, 7.487, 13.709], [7.083, 3.527, 15.07], [3.892, 6.109, 13.945], [9.601, 3.414, 15.292], [1.026, 2.826, 14.395], [1.668, 8.282, 19.288], [2.0, 3.143, 19.208], [5.305, 9.012, 16.311], [6.972, 4.458, 17.47], [3.393, 5.106, 17.787], [8.126, 0.076, 14.57], [8.482, 8.499, 15.342], [5.484, 5.506, 19.453], [1.773, 0.3, 19.325], [5.804, 6.281, 10.233], [5.045, 1.982, 14.309], [7.404, 5.504, 13.687], [8.664, 2.889, 19.117], [2.453, 3.656, 16.278], [8.102, 6.736, 17.471], [5.801, 6.195, 12.166], [3.712, 0.202, 14.452], [5.455, 2.878, 19.185], [5.388, 10.129, 11.664]]}, "structure_after_r2SCAN": {"cell_angstrom": [10.5, 10.5, 30.0], "elements": "Si O O O O Si Si O O O Si O Si O O Si Si O Si Si O O O O O O O Si O O Si O O O O O O O Si O Si Si O O Si O Si O O O O Si O O O O Si O O O Si O O Si O O Si O O Si Si Si O O O O Hf O O Hf Hf O O O O O Hf O O O O O Hf O O O Hf O O O O O O Hf O O Hf Hf Hf O O O O O Hf O O Hf Hf Hf O O Hf O O Hf O O O O Hf Hf O O Hf O Hf O Hf Hf O Hf Hf O O O O O Ca Ce O O Ca Ce O O O Ca O O Ce O O O Ce Ce Ca O Ca Ca O O O Ce", "tags": "111110100100100011010101010011010011110010011010100100100001111001011011112111211211121112121122212211112122121221111112222221212122112222122222111111111111111111111111111111", "positions_angstrom": [[8.499, 2.962, 12.328], [4.561, 3.236, 16.189], [3.251, 10.324, 11.267], [1.654, 9.166, 13.266], [6.91, 3.412, 12.208], [1.683, 9.349, 5.751], [9.251, 6.766, 9.466], [3.358, 4.165, 8.347], [4.925, 0.256, 5.509], [10.153, 9.092, 11.582], [9.61, 0.079, 5.935], [5.833, 0.377, 7.975], [0.738, 5.537, 11.254], [0.012, 7.313, 8.627], [5.95, 8.423, 5.179], [5.747, 9.278, 8.245], [8.152, 1.61, 9.768], [1.115, 4.438, 12.342], [7.364, 8.308, 6.023], [5.811, 2.873, 11.104], [2.105, 6.207, 7.594], [1.281, 6.967, 11.826], [8.967, 1.576, 5.757], [7.546, 9.402, 12.118], [4.511, 8.769, 7.3], [5.62, 8.81, 9.763], [7.072, 8.589, 7.607], [4.584, 9.181, 5.706], [8.617, 0.065, 9.949], [1.705, 1.925, 11.874], [1.116, 0.447, 8.056], [5.556, 4.133, 10.142], [8.209, 4.13, 6.448], [3.106, 8.949, 5.028], [8.334, 7.911, 10.125], [3.153, 3.458, 13.719], [4.71, 2.092, 11.961], [6.593, 1.645, 10.294], [8.014, 2.541, 6.68], [8.266, 6.064, 8.348], [9.422, 7.389, 15.185], [0.682, 6.831, 7.223], [0.907, 7.991, 6.144], [8.761, 1.714, 13.306], [5.788, 4.331, 16.073], [1.533, 2.036, 8.041], [8.658, 9.295, 10.986], [8.243, 2.182, 8.251], [1.501, 5.091, 9.913], [2.145, 10.183, 7.063], [6.48, 2.259, 6.272], [2.352, 1.004, 10.682], [10.131, 0.107, 7.493], [10.202, 5.732, 6.567], [4.359, 8.684, 12.967], [7.892, 6.78, 5.854], [8.597, 5.654, 6.798], [3.987, 2.076, 7.081], [8.492, 9.428, 5.616], [9.703, 5.785, 10.687], [1.706, 3.084, 13.056], [3.779, 6.43, 9.611], [8.958, 2.605, 10.784], [5.31, 1.259, 6.713], [0.48, 10.253, 5.057], [3.357, 1.898, 9.717], [3.064, 2.584, 8.279], [1.277, 0.221, 9.667], [1.913, 5.683, 15.4], [2.675, 5.5, 8.914], [3.139, 9.18, 13.944], [0.553, 8.213, 12.603], [-0.386, 0.244, 21.264], [-0.315, 2.747, 20.802], [1.435, 9.335, 23.111], [6.319, 8.447, 17.838], [6.814, 9.42, 19.442], [4.969, 0.03, 19.263], [8.433, 9.335, 23.109], [2.99, 9.556, 19.421], [1.333, 6.831, 20.741], [3.185, 9.009, 24.924], [8.391, 0.27, 19.181], [-0.169, 3.897, 17.152], [6.165, 0.557, 15.886], [1.43, 1.363, 22.909], [-0.295, 4.148, 19.22], [-0.338, 5.476, 21.244], [3.085, 5.466, 21.146], [4.934, 4.084, 23.11], [6.688, 2.745, 21.063], [8.435, 4.087, 23.113], [4.934, 6.786, 20.898], [3.309, 8.696, 17.697], [3.183, 1.316, 24.864], [-0.317, 6.568, 24.874], [3.185, 10.448, 23.393], [0.911, 5.812, 19.092], [6.684, 6.567, 24.869], [1.435, 4.087, 23.108], [8.736, 1.525, 16.03], [6.717, 0.21, 21.237], [3.178, 0.223, 21.226], [4.97, 1.51, 20.775], [-0.314, 3.757, 24.923], [8.605, 8.209, 19.243], [4.934, 7.863, 24.5], [-0.317, 10.45, 23.394], [6.722, 4.233, 19.616], [6.682, 3.757, 24.925], [-0.105, 7.642, 16.438], [-0.317, 9.011, 24.923], [8.432, 1.363, 22.913], [3.294, 2.714, 21.006], [3.412, 4.196, 19.48], [6.562, 7.953, 20.78], [8.416, 5.518, 19.246], [8.42, 1.639, 20.772], [8.516, 6.809, 20.82], [8.433, 7.863, 24.5], [8.435, 6.614, 22.915], [3.185, 6.567, 24.872], [4.933, 2.612, 24.499], [4.931, 1.362, 22.913], [-0.317, 1.317, 24.866], [1.498, 1.739, 20.763], [6.682, 9.008, 24.924], [3.352, 7.974, 20.63], [4.932, 6.61, 22.916], [8.698, 5.927, 15.345], [8.434, 2.612, 24.499], [1.433, 7.864, 24.503], [5.426, 5.691, 15.282], [6.779, 5.468, 21.301], [-0.316, 5.202, 23.4], [4.935, 9.334, 23.107], [3.185, 5.201, 23.398], [6.684, 1.316, 24.87], [-0.344, 9.481, 19.714], [6.684, 5.199, 23.398], [1.432, 6.614, 22.918], [1.434, 2.612, 24.495], [6.685, 10.45, 23.396], [3.184, 3.758, 24.923], [6.184, 0.598, 13.382], [3.194, 8.049, 15.103], [-0.314, 8.049, 21.179], [9.06, 4.252, 13.105], [6.993, 1.904, 17.463], [1.966, 6.927, 17.029], [10.087, 7.545, 13.705], [6.801, 3.484, 15.046], [3.601, 6.076, 13.929], [9.376, 3.459, 15.292], [0.803, 2.776, 14.377], [1.266, 8.327, 19.26], [1.596, 3.18, 19.206], [4.924, 9.145, 16.311], [6.658, 4.472, 17.435], [3.027, 5.091, 17.743], [7.914, 0.105, 14.612], [8.19, 8.475, 15.269], [5.08, 5.535, 19.404], [1.354, 0.345, 19.278], [5.764, 6.305, 10.24], [4.834, 1.95, 14.353], [7.156, 5.465, 13.677], [8.308, 2.954, 19.111], [2.18, 3.648, 16.243], [7.767, 6.808, 17.417], [5.636, 6.226, 12.16], [3.52, 0.155, 14.535], [5.059, 2.911, 19.155], [5.316, 10.146, 11.651]]}, "run_times": ["melt and quench of 2 cells with the learned potential PET-MAD, 64 runs (174 atoms): 2,897 to 6,172 s each on 4 vCPUs (AMD EPYC, Intel Xeon).", "r²SCAN relaxation, 128 runs (174 atoms): 492 to 6,508 s each on 16 vCPUs (AMD EPYC, Intel Xeon).", "HSE06 single point, 3 runs (174 atoms): 1,021 to 1,399 s each on 16 vCPUs (Intel Xeon)."]}